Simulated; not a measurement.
{"formula": "CsTlSiS3", "space_group": "P-1", "property": "band gap", "method": {"name": "HSE06, without phonons or spin–orbit coupling, but for the values that name the coupling", "program": "dft", "known_error": "In our tests on 150 semiconductors to which it gave 1 to 4 eV, HSE06 missed the measured gap by 0.3 eV on average, and was up to about 1 eV too narrow in ionic ones."}, "notes": ["HSE06's band edges were sought on its k-mesh, at points where the ground state's bands lie at or near their edges, and where its own levels pointed to a narrower gap. So a place that symmetry doesn't fix is usually taken from those bands, and is only rough.", "The change that spin–orbit coupling makes to the gap is from HSE06 made self-consistent with it.", "In our tests on 16 gaps under 4 eV, HSE06 with the coupling was 0.2 eV narrower than measured on average, and it can be 1 eV narrower in an ionic crystal.", "Coordinates of k are in the reciprocal axes of the conventional cell."], "values": {"band_gap_eV": 3.29, "gap_type": "indirect", "valence_top_at": "zone-boundary point k = (0.5, 0.5, 0)", "conduction_bottom_at": "near k = (0, 0, 0.4)", "least_direct_gap_eV": 3.49, "least_direct_gap_at": "zone-boundary point k = (0.5, 0.5, 0)", "band_gap_with_spin_orbit_eV": 3.22, "least_direct_gap_with_spin_orbit_eV": 3.31}, "structure": {"cell": {"a": 6.912, "b": 7.27, "c": 8.476, "alpha": 85.14, "beta": 65.83, "gamma": 66.13}, "sites": [["Cs", "2i", 0.0999, 0.084, 0.1763], ["Tl", "2i", 0.2891, 0.3114, 0.6167], ["Si", "2i", 0.4352, 0.452, 0.1836], ["S", "2i", 0.2585, 0.5097, 0.0097], ["S", "2i", 0.2501, 0.6654, 0.3992], ["S", "2i", 0.4724, 0.8449, 0.7498]], "relaxed_in": "r²SCAN+rVV10", "starting_structure": "a calculated one from the Open Quantum Materials Database"}, "ground_state": {"method": "r²SCAN+rVV10", "program": "dft", "energy_above_hull_meV_per_atom": 0, "band_gap_eV": 2.82, "band_gap_with_spin_orbit_eV": 2.76, "magnetic_order": "none"}, "run_times": {"this_property": ["HSE06 single point with band energies, 2 runs (12 atoms): 16 s (12 k-points, bands at 2 k-points) and 27 s (36 k-points, bands at 9 k-points) on 16 vCPUs (Intel Xeon).", "HSE06+SOC single point with band energies (12 atoms, 12 k-points, bands at 2 k-points): 58 s on 16 vCPUs (Intel Xeon).", "Together these used 27 vCPU-minutes."]}}